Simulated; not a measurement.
{"formula": "Mg2Ga3", "space_group": "P4/mbm", "property": "Bader charges", "method": {"name": "r²SCAN, with Bader's analysis of the density", "program": "our DFT code", "known_error": "In our tests on over 100 crystals, our DFT code's and VASP's mean charges of an element differed by 0.01 e in the median, and by about 0.3 e at most, in perchlorates, where our DFT code's match a calculation with all the electrons."}, "notes": ["Sites are numbered by element in the order of the structure's list, and are given only where an element's atoms differ by 0.05 e or more.", "A Bader charge is not an oxidation state: in a salt it's usually smaller, and in an alloy it also counts how the atoms share the space.", "Our own script averages the atoms' charges, and gives any maximum of the density on a bond between two like atoms of a non-metal or metalloid to those atoms.", "Electrons between the atoms, as in an electride, count as an atom's unless the density has a maximum there."], "structure": {"cell": {"a": 6.686, "c": 4.24}, "sites": [["Mg", "4g", 0.1706, 0.6706, 0], ["Ga", "2b", 0, 0, 0.5], ["Ga", "4h", 0.3656, 0.8656, 0.5]], "relaxed_in": "r²SCAN", "starting_structure": "a calculated one from the Alexandria database"}, "values": {"mean_charges_e": {"Mg": 1.54, "Ga": -1.03}, "charges_of_unlike_sites_e": {"Ga1": -0.53, "Ga2": -1.27}, "mean_basin_volumes_Å3": {"Mg": 7.2, "Ga": 26.8}}, "ground_state": {"method": "r²SCAN", "program": "our DFT code", "energy_above_hull_meV_per_atom": 59, "magnetic_order": "none"}, "run_times": {"this_property": ["Our DFT code, r²SCAN single point with Bader charges (10 atoms, 448 k-points): 21 s on 4 vCPUs (AMD EPYC)."]}}